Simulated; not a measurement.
{"formula": "Mg2NiAl3", "space_group": "P6_3/mmc", "property": "orbital make-up of the electronic states", "method": {"name": "r²SCAN, with Löwdin's projections of the states", "program": "our DFT code", "known_error": "In our tests on 61 crystals, our DFT code and VASP agreed within 0.05 eV on a centre and 1 point on a share nine times in ten, but another choice of orbitals often changes a share by 10 to 60% of itself, and typically moves a centre by 0.1 eV, or by 0.3 for an early metal's d and 0.7 for a metal's p."}, "notes": ["Our DFT code projects the states on free atoms' orbitals, made orthogonal by Löwdin's method, and our own script averages over energy, so counts and shares are approximate.", "A shell's centre is the mean energy of the middle 80% of its filled states, over all its element's atoms, and its marks are the means around their 10% and 90% points. Its count includes its share of the bonds, so a formally empty shell has one too.", "Energies are from the Fermi level, and states are counted down to −12 eV, or −17 for Al 3p. A shell may have gaps between its marks, so its centre is a mean and needn't be a level. Weight in a distant band can pull a mark far out, and the centre too.", "Densities of states are of both spins, and are converged to about 5%, except beside narrow peaks and in dips. Those at the Fermi level are averaged over about 0.1 eV, so beside a steep edge they take in its tail.", "The rest of the states lies in shells that aren't named, such as most elements' outer s, or in no orbital, as between the atoms. Most metals' empty p shells aren't projected on, so their neighbours' counts and shares take in part of that weight."], "values": {"filled_shells": {"Ni 3d": {"electrons_per_atom": 9.0, "centre_eV": -2.19, "lower_mark_eV": -3.2, "upper_mark_eV": -1.3}, "Al 3p": {"electrons_per_atom": 2.8, "centre_eV": -3.67, "lower_mark_eV": -7.5, "upper_mark_eV": -0.8}}, "states_at_the_fermi_level_per_eV_per_atom": 0.29, "mean_states_per_eV_per_atom_in_ranges_from_the_fermi_level": {"−1.5 to 0 eV": 0.4, "−0.3 to 0 eV": 0.31, "0 to 0.3 eV": 0.27, "0 to 1.5 eV": 0.33}, "shares_at_the_fermi_level_percent": {"Al 3p": 49, "Ni 3d": 15, "the rest": 36}, "states_at_the_fermi_level_per_eV_per_atom_of_its_element": {"Ni 3d": 0.26, "Al 3p": 0.29}}, "structure": {"cell": {"a": 5.248, "c": 8.128}, "sites": [["Mg", "4f", "1/3", "2/3", 0.0596], ["Ni", "2a", 0, 0, 0], ["Al", "6h", 0.8356, 0.6712, 0.25]], "relaxed_in": "r²SCAN", "starting_structure": "a calculated one from the Alexandria database"}, "ground_state": {"method": "r²SCAN", "program": "our DFT code", "energy_above_hull_meV_per_atom": 23, "magnetic_order": "none"}, "notes_on_the_results": {"notes": ["Within 1.5 eV of the Fermi level the density of states, per eV and atom and averaged over about 0.1 eV, is highest (0.52) at −0.85 eV. Within 1.5 eV of the Fermi level it is lowest (0.21) at +0.40 eV."]}, "run_times": {"this_property": ["Our DFT code, r²SCAN single point with density of states (12 atoms, 320 k-points, 1,800-point k-mesh for the density of states): 14 s on 16 vCPUs (AMD EPYC)."]}}